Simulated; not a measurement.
{"material": "amorphous Si₅₃Mg₃₁Sr₁₆ oxide", "family": "silicate glasses and oxynitrides", "design": {"base": "Si", "second": "Sr", "second_percent": 16, "third": "Mg", "third_percent": 31, "fourth": null, "fourth_percent": 0, "nitrogen": 0}, "nominal_atomic_percent": {"Mg": 12.25, "O": 60.47, "Si": 20.95, "Sr": 6.32}, "method": "One cell of this glass, which learned potentials quenched from the melt and DFT then relaxed. One cell's values scatter about the glass's. Springs kept the hot anions from pairing. So fast a quench leaves more disorder than a real glass has, and the composition may really crystallise or unmix. VASP then calculated the cells in r²SCAN+rVV10 at one k-point, without spin. A learned potential proposes how the ions follow a strain or a field, and directions in which it slides are pinned. That can leave one cell's modulus a fifth too high. The moduli are Voigt's averages, an upper bound. Neighbours are counted within 1.32 times the cation's usual distance to its three nearest anions, and their means are over the cations. The mean bond length averages each kind of bond's median. The formation energy is from the elements' crystals and molecules, with no correction. The electrons' responses are plain r²SCAN's. The spectrum is of independent electrons on a finer mesh, with the empty bands raised by HSE06's shift. Tauc's line is fitted where α is 30,000 to 200,000 per cm, and no gap is given where it ends well below the cells' lowest transitions. The index is at 633 nm, from ε∞ in a finite field, with that spectrum's dispersion.", "check_against_measurements": {"summary": "Against measurements on dense films and bulk glasses of oxides and oxynitrides, this method's mean error, and its root-mean-square error in a change, were: density 1% low and 5% (45 cases); Young's modulus 18% low and 21% (29 cases); index 1% high and 3% (34 cases); dielectric constant κ 3% low and 37% (76 cases); Tauc gap 13% low and 23% (31 cases, and 1 with no value). Over amorphous materials of all sorts, they were 1% high and 2% for 50 bond lengths, and 1% high and 13% for 53 coordination numbers. No formation energy or thermal conductivity was compared.", "properties": {"density": {"bar": "met", "least_change_taken_as_resolved": "12%"}, "Young's modulus": {"bar": "missed, with an error in a change of 21% (23% among films), against a bar of 11% and 64% for predicting no change", "least_change_taken_as_resolved": "26%"}, "refractive index": {"bar": "missed, with an error in a change of 4.1% among films, against a bar of 3.5% and 19% for predicting no change", "least_change_taken_as_resolved": "7%"}, "dielectric constant κ": {"bar": "missed, with an error in a change of 37% (45% among films), against a bar of 15% and 90% for predicting no change", "least_change_taken_as_resolved": "45%"}, "Tauc gap": {"bar": "missed, with an error in a change of 23%, against a bar of 9% and 39% for predicting no change", "least_change_taken_as_resolved": "26%"}, "mean bond length": {"bar": "missed, with an error in a change of 2.7% among films, against a bar of 2% and 22% for predicting no change", "least_change_taken_as_resolved": "4%"}, "mean coordination number": {"bar": "missed, with an error in a change of 13% (15% among films), against a bar of 10% and 69% for predicting no change", "least_change_taken_as_resolved": "17%"}}}, "atoms_in_the_cell": {"Mg": 13, "O": 61, "Si": 21, "Sr": 6}, "density_g_per_cm3": 2.963, "youngs_modulus_gpa": 78.42, "mean_coordination": 4.7, "mean_bond_length_angstrom": 1.972, "formation_energy_ev_per_atom": -3.051, "bulk_modulus_gpa": 62.082, "shear_modulus_gpa": 30.408, "failures": [], "structure_from_the_learned_potential": {"cubic_cell_side_angstrom": 11.09, "positions_angstrom": {"Mg": [[7.81, 1.438, 8.567], [9.052, 8.322, 2.622], [5.44, 9.074, 1.052], [6.68, 4.245, 1.645], [6.145, 7.043, 10.086], [0.689, 4.509, 6.172], [10.104, 4.38, 8.777], [1.017, 6.951, 3.928], [4.379, 1.339, 0.524], [4.924, 6.634, 3.601], [10.679, 6.928, 6.858], [1.818, 2.102, 10.041], [9.209, 2.034, 0.08]], "O": [[7.87, 2.125, 6.712], [10.964, 6.026, 5.22], [5.095, 2.992, 1.227], [10.12, 3.572, 6.84], [0.31, 0.07, 2.116], [3.771, 2.095, 9.741], [5.023, 10.198, 7.538], [8.957, 7.516, 7.675], [1.019, 5.14, 3.021], [2.423, 1.256, 0.786], [9.598, 1.05, 9.213], [2.315, 4.035, 7.269], [10.252, 0.966, 6.599], [5.615, 11.062, 1.3], [9.362, 6.565, 1.664], [8.015, 5.048, 8.349], [5.932, 0.904, 9.179], [0.832, 2.643, 2.457], [4.44, 7.159, 11.042], [0.479, 8.553, 6.563], [0.062, 1.947, 0.178], [8.757, 3.077, 1.847], [2.393, 9.879, 2.983], [6.996, 6.615, 3.49], [7.965, 7.449, 10.585], [5.928, 9.325, 10.001], [1.351, 3.214, 4.906], [8.24, 3.04, 9.795], [1.339, 9.342, 0.605], [10.917, 10.211, 8.32], [7.815, 6.024, 5.904], [7.644, 0.846, 2.985], [9.754, 5.365, 10.434], [6.64, 5.06, 10.746], [0.052, 8.558, 2.861], [1.457, 8.437, 9.181], [7.655, 9.483, 1.75], [1.069, 3.899, 9.657], [4.6, 2.006, 7.091], [8.057, 0.56, 0.382], [10.461, 7.905, 10.758], [3.113, 4.773, 0.631], [1.736, 6.797, 0.138], [1.115, 1.382, 8.386], [4.974, 5.861, 5.606], [8.712, 8.237, 4.578], [6.275, 8.103, 5.699], [4.777, 8.594, 2.857], [3.956, 7.913, 7.041], [5.921, 3.478, 8.691], [9.284, 2.421, 4.478], [3.019, 5.707, 9.261], [2.892, 7.47, 4.096], [3.807, 9.806, 5.15], [3.196, 3.573, 3.03], [6.234, 6.811, 7.919], [0.482, 5.663, 7.999], [2.428, 10.099, 7.37], [7.048, 3.467, 3.63], [5.075, 5.279, 2.288], [7.585, 10.413, 8.197]], "Si": [[1.088, 9.268, 7.833], [5.255, 7.09, 6.556], [3.819, 9.504, 6.741], [1.619, 3.694, 3.428], [7.224, 11.065, 1.625], [0.95, 1.403, 1.414], [3.478, 8.936, 3.751], [9.355, 2.332, 6.141], [0.996, 9.679, 2.183], [6.068, 10.358, 8.771], [3.218, 6.156, 10.819], [4.92, 2.148, 8.642], [0.977, 8.128, 10.699], [7.155, 4.179, 9.528], [7.823, 6.419, 7.51], [9.278, 6.718, 0.043], [7.432, 7.305, 4.83], [1.813, 4.835, 8.551], [4.099, 4.126, 1.79], [10.775, 0.761, 8.201], [8.164, 2.375, 3.213]], "Sr": [[8.806, 9.725, 10.223], [9.082, 9.753, 6.384], [0.393, 4.581, 0.768], [9.337, 5.122, 3.738], [2.392, 1.698, 6.392], [5.976, 3.622, 5.85]]}}, "structure_relaxed_by_dft": {"cubic_cell_side_angstrom": 11.05, "positions_angstrom": {"Mg": [[7.777, 1.437, 8.542], [9.014, 8.281, 2.599], [5.446, 9.021, 1.055], [6.671, 4.261, 1.633], [6.1, 7.042, 10.04], [0.71, 4.514, 6.158], [10.094, 4.353, 8.744], [1.017, 6.926, 3.908], [4.371, 1.323, 0.521], [4.894, 6.61, 3.589], [10.634, 6.922, 6.824], [1.812, 2.109, 10.017], [9.174, 2.03, 0.071]], "O": [[7.848, 2.127, 6.692], [10.924, 6.008, 5.198], [5.103, 2.968, 1.218], [10.103, 3.565, 6.83], [0.293, 0.065, 2.121], [3.747, 2.096, 9.715], [5.006, 10.16, 7.505], [8.918, 7.516, 7.649], [1.046, 5.128, 3.006], [2.421, 1.244, 0.808], [9.566, 1.074, 9.184], [2.33, 4.022, 7.255], [10.231, 0.962, 6.574], [5.595, 11.011, 1.289], [9.32, 6.515, 1.658], [7.988, 5.032, 8.322], [5.903, 0.905, 9.152], [0.818, 2.633, 2.461], [4.42, 7.149, 11.046], [0.46, 8.556, 6.514], [0.067, 1.946, 0.176], [8.756, 3.073, 1.831], [2.398, 9.836, 2.942], [6.972, 6.568, 3.468], [7.924, 7.425, 10.541], [5.906, 9.278, 9.958], [1.332, 3.207, 4.902], [8.171, 3.021, 9.778], [1.325, 9.327, 0.573], [10.869, 10.172, 8.317], [7.788, 6.002, 5.884], [7.634, 0.839, 2.967], [9.705, 5.328, 10.384], [6.595, 5.066, 10.708], [0.056, 8.508, 2.828], [1.454, 8.382, 9.133], [7.628, 9.431, 1.739], [1.061, 3.904, 9.631], [4.58, 1.981, 7.055], [8.037, 0.543, 0.364], [10.416, 7.862, 10.718], [3.096, 4.734, 0.643], [1.721, 6.764, 0.156], [1.125, 1.379, 8.369], [4.934, 5.823, 5.586], [8.682, 8.206, 4.554], [6.232, 8.067, 5.671], [4.791, 8.564, 2.857], [3.911, 7.879, 7.019], [5.877, 3.489, 8.643], [9.275, 2.42, 4.462], [3.036, 5.697, 9.24], [2.892, 7.442, 4.076], [3.789, 9.78, 5.127], [3.202, 3.518, 3.037], [6.2, 6.789, 7.894], [0.499, 5.669, 7.965], [2.413, 10.08, 7.353], [7.041, 3.464, 3.614], [5.054, 5.252, 2.292], [7.566, 10.391, 8.16]], "Si": [[1.078, 9.239, 7.803], [5.212, 7.055, 6.538], [3.797, 9.474, 6.717], [1.622, 3.676, 3.425], [7.202, 11.015, 1.611], [0.942, 1.395, 1.419], [3.481, 8.909, 3.731], [9.336, 2.33, 6.121], [0.992, 9.64, 2.16], [6.047, 10.324, 8.736], [3.208, 6.128, 10.808], [4.891, 2.147, 8.608], [0.969, 8.089, 10.652], [7.112, 4.176, 9.493], [7.792, 6.403, 7.49], [9.231, 6.68, 0.036], [7.399, 7.275, 4.806], [1.824, 4.835, 8.53], [4.096, 4.086, 1.791], [10.742, 0.763, 8.18], [8.154, 2.367, 3.192]], "Sr": [[8.788, 9.681, 10.164], [9.043, 9.737, 6.338], [0.356, 4.554, 0.785], [9.294, 5.102, 3.739], [2.375, 1.687, 6.374], [5.938, 3.597, 5.814]]}}, "run_times": ["melt and quench on the learned potential PET-MAD-S 1.6, 6 runs (99 to 101 atoms): 6,225 to 6,498 s each on 4 vCPUs (AMD EPYC).", "r²SCAN+rVV10 relaxation in VASP, 6 runs (99 to 101 atoms): 276 to 686 s each on 16 vCPUs (Intel Xeon).", "r²SCAN response to a field in VASP, 4 runs (99 to 101 atoms): 688 to 1,376 s each on 16 vCPUs (AMD EPYC, Intel Xeon).", "r²SCAN+rVV10 force constants in VASP, 4 runs (99 to 101 atoms): 423 to 698 s each on 16 vCPUs (AMD EPYC, Intel Xeon).", "r²SCAN+rVV10 elastic constants in VASP, 6 runs (99 to 101 atoms): 650 to 859 s each on 16 vCPUs (AMD EPYC, Intel Xeon).", "HSE06 levels in VASP, 4 runs (99 to 101 atoms): 93 to 112 s each on 16 vCPUs (Intel Xeon).", "r²SCAN optical spectrum in VASP, 4 runs (99 to 101 atoms): 392 to 1,141 s each on 16 vCPUs (AMD EPYC, Intel Xeon)."]}